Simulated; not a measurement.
{"material": "amorphous Ge₂₇As₁₉Se₅₄", "family": "selector and phase-change alloys", "design": {"base": "Se", "second": "Ge", "second_percent": 27, "third": "As", "third_percent": 19, "fourth": null, "fourth_percent": 0}, "nominal_atomic_percent": {"As": 19.0, "Ge": 27.0, "Se": 54.0}, "method": "One cell of this glass, which learned potentials quenched from the melt and DFT then relaxed. One cell's values scatter about the glass's. The melts were cooled under a load, which was chosen to bring six trial glasses near their measured densities. So fast a quench leaves more disorder than a real glass has, and the composition may really crystallise or unmix. VASP then calculated the cells in r²SCAN+rVV10 at one k-point, without spin. A cell counts as relaxed if no force is over 0.15 eV/Å. A learned potential proposes how the ions follow a strain or a field, and directions in which it slides are pinned. That can leave one cell's modulus a fifth too high. The moduli are Voigt's averages, an upper bound. Neighbours are counted within 0.4 Å of the sum of their covalent radii but not across four-membered rings, and their means are over the atoms. The mean bond length averages each kind of bond's median. The formation energy is from the elements' crystals and molecules, whose runs had their own cutoff and k-meshes, with no correction. The electrons' responses are plain r²SCAN's. The spectrum is of independent electrons on a finer mesh, with the empty bands raised by HSE06's shift. Tauc's line is fitted where α is 100,000 to 400,000 per cm. The index is at 1550 nm, from that spectrum alone. The index leaves out the defects' absorption, below the Tauc gap or under 0.25 eV in r²SCAN. A nearly gapless cell's index can be a fifth from the others'.", "check_against_measurements": {"summary": "Against measurements on chalcogenide films and glasses, this method's mean error, and its root-mean-square error in a change, were: density 3% low and 4% (32 cases, and 1 with no value); Young's modulus 14% low and 20% (32 cases); index 7% high and 11% (18 cases); dielectric constant κ 4% high and 24% (8 cases, and 2 with no value); Tauc gap 22% low and 29% (27 cases). Over amorphous materials of all sorts, they were 1% high and 2% for 50 bond lengths, and 1% high and 13% for 53 coordination numbers. Between like materials the Tauc gap did no better than predicting no change. There were too few cases to judge dielectric constant κ. No formation energy or thermal conductivity was compared.", "properties": {"density": {"bar": "met", "least_change_taken_as_resolved": "10%"}, "Young's modulus": {"bar": "missed, with an error in a change of 20%, against a bar of 13% and 44% for predicting no change", "least_change_taken_as_resolved": "22%"}, "refractive index": {"bar": "missed, with an error in a change of 11%, against a bar of 3.5% and 22% for predicting no change", "least_change_taken_as_resolved": "13%"}, "mean bond length": {"bar": "missed, with an error in a change of 2.7% among films, against a bar of 2% and 22% for predicting no change", "least_change_taken_as_resolved": "4%"}, "mean coordination number": {"bar": "missed, with an error in a change of 13% (15% among films), against a bar of 10% and 69% for predicting no change", "least_change_taken_as_resolved": "17%"}}, "failed": {"Tauc gap, between like materials": "an error in a change of 29%, against a bar of 9% and 24% for predicting no change"}}, "atoms_in_the_cell": {"As": 20, "Ge": 28, "Se": 56}, "density_g_per_cm3": 4.286, "youngs_modulus_gpa": 16.722, "mean_coordination": 2.731, "mean_bond_length_angstrom": 2.413, "formation_energy_ev_per_atom": -0.137, "static_dielectric_constant": 10.084, "refractive_index": 2.708, "tauc_gap_ev": 1.459, "bulk_modulus_gpa": 12.834, "shear_modulus_gpa": 6.518, "electronic_dielectric_constant": 7.015, "hse06_gap_between_levels_at_gamma_ev": 1.391, "failures": [], "structure_from_the_learned_potential": {"cubic_cell_side_angstrom": 14.457, "positions_angstrom": {"As": [[0.715, 0.628, 12.036], [12.086, 13.883, 2.26], [3.971, 7.512, 13.43], [8.263, 10.015, 10.644], [2.152, 8.155, 11.819], [8.821, 12.053, 1.295], [6.326, 2.242, 0.391], [7.011, 11.748, 3.0], [0.715, 10.321, 5.923], [12.341, 1.782, 3.158], [0.711, 6.619, 13.113], [3.179, 8.35, 8.645], [12.664, 4.454, 2.675], [0.059, 14.067, 14.174], [9.681, 13.81, 2.806], [7.63, 3.655, 4.128], [11.711, 1.748, 10.736], [13.61, 2.55, 12.119], [10.948, 4.943, 6.954], [12.13, 0.278, 14.382]], "Ge": [[4.666, 2.482, 10.741], [5.625, 11.815, 8.921], [4.197, 14.093, 1.907], [9.603, 9.736, 4.175], [11.858, 13.736, 11.153], [4.403, 4.827, 5.106], [1.816, 14.287, 2.633], [14.301, 8.691, 14.174], [11.32, 2.489, 6.668], [1.569, 10.48, 1.636], [5.015, 11.755, 1.522], [2.943, 7.227, 6.456], [13.014, 5.241, 9.43], [12.013, 7.795, 4.532], [10.425, 13.424, 7.521], [2.165, 11.789, 8.239], [10.003, 12.177, 4.659], [9.953, 4.279, 13.095], [11.823, 7.361, 12.053], [3.852, 0.292, 8.838], [5.838, 2.619, 2.784], [7.0, 11.98, 13.005], [7.763, 5.402, 1.081], [6.617, 5.392, 10.786], [8.438, 6.127, 12.305], [5.633, 8.266, 8.927], [14.236, 2.011, 4.765], [4.39, 5.725, 11.797]], "Se": [[10.846, 12.225, 9.559], [6.962, 3.054, 10.737], [13.237, 5.594, 7.086], [9.736, 7.532, 10.884], [3.059, 10.94, 6.205], [4.909, 11.133, 13.65], [0.184, 3.685, 10.23], [5.564, 0.409, 3.68], [0.08, 8.692, 2.089], [12.008, 12.766, 5.859], [10.993, 8.938, 2.511], [11.122, 12.882, 13.261], [0.666, 1.394, 1.229], [2.424, 6.266, 0.318], [1.697, 14.093, 8.223], [4.809, 7.183, 4.989], [7.389, 5.936, 3.33], [3.623, 11.382, 10.108], [1.739, 0.7, 4.831], [6.248, 3.662, 6.062], [9.896, 1.227, 8.098], [10.111, 8.455, 6.058], [9.908, 2.035, 12.283], [12.12, 5.285, 13.204], [7.282, 9.453, 3.549], [1.358, 10.528, 13.698], [5.856, 4.579, 14.373], [2.672, 6.42, 10.048], [6.774, 6.211, 8.541], [0.526, 12.258, 2.813], [13.396, 7.468, 10.294], [8.777, 10.383, 12.936], [5.501, 13.689, 7.498], [4.401, 0.172, 11.155], [8.463, 12.688, 6.407], [2.537, 4.886, 6.574], [10.47, 1.705, 4.591], [0.903, 7.982, 5.494], [6.19, 8.856, 11.19], [7.646, 13.723, 14.442], [14.151, 13.244, 10.875], [12.123, 9.277, 13.388], [10.794, 4.511, 9.52], [9.489, 3.771, 0.934], [11.057, 5.376, 4.146], [4.176, 1.155, 0.079], [6.582, 10.038, 7.644], [7.284, 12.459, 10.6], [3.345, 3.667, 12.321], [3.816, 3.857, 3.041], [3.818, 2.611, 8.526], [0.218, 4.227, 3.934], [8.191, 7.375, 14.314], [0.177, 10.549, 8.316], [3.712, 10.009, 2.506], [13.549, 1.763, 7.012]]}}, "structure_relaxed_by_dft": {"cubic_cell_side_angstrom": 14.552, "positions_angstrom": {"As": [[0.517, 0.508, 11.709], [12.338, 13.931, 2.146], [3.906, 7.21, 13.897], [8.029, 9.937, 10.785], [2.113, 8.324, 12.533], [9.07, 12.284, 1.073], [6.675, 2.256, 0.665], [7.344, 11.855, 2.821], [0.617, 10.229, 5.731], [12.574, 1.848, 2.564], [0.71, 6.346, 13.159], [3.01, 8.131, 9.001], [13.117, 5.446, 2.45], [0.209, 13.862, 13.866], [9.893, 14.119, 2.529], [7.8, 3.661, 4.406], [11.294, 1.807, 11.061], [13.485, 2.399, 12.088], [11.032, 5.125, 6.879], [12.441, 0.069, 14.279]], "Ge": [[4.686, 2.422, 10.867], [5.378, 11.749, 9.004], [4.422, 14.201, 1.954], [9.813, 10.148, 4.19], [11.623, 13.876, 11.072], [4.57, 4.929, 5.291], [1.99, 14.351, 2.345], [14.154, 8.012, 0.098], [11.624, 2.729, 6.301], [1.691, 10.111, 2.387], [5.205, 11.861, 1.596], [3.012, 7.25, 6.669], [12.951, 5.29, 9.539], [12.418, 8.492, 4.844], [10.453, 13.795, 7.372], [1.985, 11.879, 8.103], [9.942, 12.601, 4.528], [9.887, 4.247, 13.466], [11.741, 7.257, 12.303], [3.797, 0.237, 8.9], [6.015, 2.648, 3.017], [6.938, 11.999, 13.087], [7.836, 5.55, 1.36], [6.539, 5.387, 11.094], [8.355, 6.092, 12.648], [5.455, 8.203, 9.172], [14.407, 2.248, 4.167], [4.243, 5.716, 11.931]], "Se": [[10.45, 12.554, 9.439], [6.974, 3.044, 10.941], [13.273, 5.888, 7.243], [9.662, 7.481, 11.171], [2.926, 11.052, 6.108], [4.892, 11.178, 13.853], [14.372, 3.448, 10.068], [5.668, 0.434, 3.84], [14.423, 7.547, 2.405], [11.992, 13.017, 5.737], [11.695, 9.828, 2.836], [11.273, 12.811, 13.184], [0.968, 1.177, 0.658], [2.312, 5.761, 0.392], [1.658, 14.228, 8.131], [4.996, 7.285, 5.332], [7.553, 5.989, 3.651], [3.322, 11.404, 10.088], [1.861, 0.995, 4.377], [6.377, 3.728, 6.304], [10.435, 1.522, 7.998], [10.254, 8.896, 6.102], [9.875, 1.908, 13.014], [12.095, 5.02, 13.041], [7.706, 9.524, 3.185], [1.151, 9.858, 14.256], [6.08, 4.544, 0.091], [2.721, 5.987, 10.072], [6.702, 6.213, 8.83], [0.727, 12.348, 2.479], [13.414, 7.435, 10.641], [8.72, 10.407, 13.023], [5.403, 13.61, 7.575], [4.347, 0.089, 11.232], [8.429, 13.325, 6.222], [2.598, 4.896, 6.591], [10.773, 2.19, 4.125], [1.003, 7.874, 5.576], [5.933, 8.868, 11.424], [7.708, 13.832, 14.329], [13.841, 13.52, 10.361], [11.949, 8.757, 14.098], [10.69, 4.688, 9.337], [9.686, 4.085, 1.284], [11.561, 6.203, 4.113], [4.543, 1.227, 0.161], [6.361, 9.958, 7.794], [7.094, 12.352, 10.659], [3.386, 3.558, 12.479], [4.082, 4.024, 3.162], [3.849, 2.568, 8.64], [0.503, 4.47, 3.544], [8.072, 7.491, 0.036], [14.507, 10.712, 8.072], [4.102, 10.105, 2.717], [13.866, 2.07, 6.475]]}}, "run_times": ["melt and quench on a learned NEP in LAMMPS, and an anneal on PET-MAD-S 1.6, 6 runs (96 to 104 atoms): 744 to 1,178 s each on 4 vCPUs (AMD EPYC, Intel Xeon).", "r²SCAN+rVV10 relaxation in VASP, 6 runs (96 to 104 atoms): 502 to 2,324 s each on 16 vCPUs (AMD EPYC, Intel Xeon).", "r²SCAN response to a field in VASP, 4 runs (96 to 104 atoms): 1,009 to 3,881 s each on 16 vCPUs (AMD EPYC, Intel Xeon).", "r²SCAN+rVV10 force constants in VASP, 4 runs (96 to 104 atoms): 433 to 728 s each on 16 vCPUs (AMD EPYC, Intel Xeon).", "r²SCAN+rVV10 elastic constants in VASP, 6 runs (96 to 104 atoms): 774 to 1,220 s each on 16 vCPUs (AMD EPYC).", "HSE06 levels in VASP, 4 runs (96 to 104 atoms): 167 to 208 s each on 16 vCPUs (AMD EPYC, Intel Xeon).", "r²SCAN optical spectrum in VASP, 4 runs (96 to 104 atoms): 348 to 628 s each on 16 vCPUs (AMD EPYC, Intel Xeon)."]}